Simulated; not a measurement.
{"property": "formation energy and charge levels of a defect in a 2D semiconductor or insulator", "host": "monolayer HfS₂ (1T)", "formula": "HfS2", "defect": "Te on a site of S", "symbol": "Te_S", "series": ["Atoms on a site of S, in monolayer HfS₂, with what is put in changing", "Monolayers with Te on the site of an anion, with the host changing"], "method": "Plane-wave PAW DFT in our DFT code, on a free-standing monolayer that repeats only in its plane, with no symmetry and no vibrations. r²SCAN+rVV10 made 67 rough relaxations in a cell of 36 sites at one k-point, from different sites, remade bonds, random moves and net spins, and from the lowest neutral shapes among 120 relaxations in the learned potential PET-MAD and in another. r²SCAN+rVV10 relaxed the lowest few at each charge in the main cell of 108 sites at Γ, and HSE06, which has no dispersion here, relaxed the lowest few of those, and each charge's shape at the next. r²SCAN+rVV10 also tried HSE06's lowest. rev-vdW-DF2 relaxed only r²SCAN+rVV10's lowest, or failing that HSE06's. Each of these three functionals has its own lattice, which is held. Forces were brought under 0.025 eV/Å. The charges from −2 to +2 were tried. The screened hybrid is a single point on HSE06's structure. It is r²SCAN with a share of exact exchange that follows the sheet's calculated screening, from 10% at short range to 100% at long range. Spin–orbit coupling is only in the values that name it, which are single points with any moment along the normal. Each listed charge's lowest state in the main cell was tested by our DFT code's search for lower electronic states. A charged cell is corrected to a lone defect by our own form of the dielectric-slab correction (after Komsa and others, Phys. Rev. X 4, 031044), with r²SCAN+rVV10's static polarisabilities and the far atoms' potentials. The large cell has 192 sites.", "lab_check_and_known_error": "This kind missed its lab check for levels, sites and ionisation energies, and passed it for the type of doping. The levels were measured by tunnelling in Mo and W dichalcogenides on substrates, while these sheets are free, and are themselves uncertain by 0.1 to 0.35 eV. With spin–orbit shifts added, HSE06's one-electron levels missed 21 measured depths by 0.30 eV on average (14% of the gap, against a mark of 10%), mostly by being shallower, and ordered 87% of clearly different pairs rightly. Its charge transition levels missed 12 by 0.29 eV (15%), the screened hybrid's by 0.27 (14%), and both ordered only 55% rightly. HSE06 had the measured type of doping in 24 of 26 cases, and the site, shape or spin in 10 of 14, some of them measured on thicker crystals, and two hosts' ionisation energies missed by 3% on average. Before doubtful measurements were set aside those were 25 of 29, 10 of 15 and, for three hosts, 6%. No formation energy was checked against a measurement. In r²SCAN+rVV10, and mostly in Mo and W dichalcogenides, a cell about twice as large moved formation energies and levels by 0.02 eV on average (under 1% of the mean energy or gap), though a shallow carrier's can move by 0.2. In that functional VASP repeated 49 formation energies to 0.02 eV on average (0.7% of their mean size), and 99 levels to under 0.01 eV (0.3% of the gap). In 59 cases from across this kind, a search with three times the starts found an HSE06 state that was over 0.1 eV lower (4% of a typical gap) at 10 of 195 charges, by up to 0.85 eV, though at none in a Mo or W dichalcogenide.", "definitions": "A defect counts as named while its guests stay near their sites and no other atom leaves its own by most of a bond. Other defects of the same atoms, such as swaps, weren't searched in full. Charge transition levels are thermodynamic, between the lowest shapes and spins found at each charge, and include the weakly screened energy of charging a sheet in vacuum. Of the band gaps, only the screened hybrid's and G₀W₀'s have that energy too, so a level just beyond another method's edge (a negative depth) can be inside a free sheet's gap. The screened hybrid's depths can be a few tenths of an eV too large, as its gap is mostly wider than G₀W₀'s and lacks spin–orbit coupling. A substrate or a dielectric would narrow the gap, and make donors and acceptors shallower. A carrier spreads over the cell if its mean weight on the outer half of the atoms is over 60% of that on all. A charge that is only such a carrier isn't counted, and a method that doesn't hold a charge has no value for its levels. A defect that is positive at mid-gap acts as a donor, and one that is negative as an acceptor, while a neutral one may still be a deep trap. There two charges are given where a level lies within 0.1 eV, and a neutral defect's spread carrier counts as given up. The screening length is 2π times the in-plane polarisability. One-electron levels are Kohn–Sham eigenvalues above that method's valence band, aligned by the far atoms with no charge correction. They're among the ten bands on either side of the last filled one, less those that spread over the cell. Without spin or spin–orbit coupling each holds two electrons. HSE06's solid reservoirs have r²SCAN+rVV10's cells, which are scaled to its own minimum unless they hold layers, chains or molecules. In a limit that is rich in one of the host's elements, the monolayer sets the other's, and no further compound is considered. A method in which the monolayer is unstable against its elements has no such limits. Heights count from the bent sheet, and nearest atoms are in Å from the defect's middle, with z along the normal. Moments are Hirshfeld's. A small v is a vacancy.", "notes": ["At the charge -1, HSE06 didn't hold a further electron at the defect.", "At the charge -2, r²SCAN+rVV10 didn't hold a further electron at the defect.", "In the screened hybrid the charge +1 is stable over less than 0.15 eV, which is within the method's error."], "host_values": {"lattice_constants_Å": {"HSE06": [3.649], "r²SCAN+rVV10": [3.633], "rev-vdW-DF2": [3.629]}, "bonds_in_HSE06_Å": {"Hf–S": [2.55]}, "band_gap_eV": {"HSE06": 2.18, "screened hybrid": 3.05, "r²SCAN+rVV10": 1.63, "rev-vdW-DF2": 1.22, "r²SCAN+rVV10 with spin–orbit coupling": 1.56, "G₀W₀ from r²SCAN, on HSE06's structure": 3.04}, "valence_band_from_the_vacuum_eV": {"HSE06": -7.06, "screened hybrid": -7.5, "r²SCAN+rVV10": -6.71, "rev-vdW-DF2": -6.52, "r²SCAN+rVV10 with spin–orbit coupling": -6.64}, "static_screening_length_in_r²SCAN+rVV10_Å": 101.8, "carriers_trapped_by_the_perfect_sheet": {"about": "In the same cells and methods, the sheet with no defect was searched for a pair of holes or of electrons that traps itself, from joined atoms and broken bonds, and in HSE06 for a single carrier, from a few distortions. A positive depth means that they are lower trapped than in the band, and a negative one that the state is metastable. No barrier to trapping was calculated, and none of this was checked against a measurement.", "states": [{"carriers": "two holes", "structure_in_HSE06": "Of the host's atoms, these have drawn together: S–S from 3.65 to 2.09 Å. Of the host's atoms, these have drawn apart: Hf–S from 2.55 to 3.66 Å (×2). The sheet bends by 0.2 Å across the cell.", "transition": "(+2/0)", "above_the_valence_band_eV": {"HSE06": -0.27, "screened hybrid": 0.06, "r²SCAN+rVV10": -0.7}}]}, "formation_energy_eV_per_formula_unit": {"HSE06": -5.32, "r²SCAN+rVV10": -5.21, "rev-vdW-DF2": -4.72}}, "formation_energy_when_neutral_eV": {"from solid Te (P3_121) and α-S": {"HSE06": 1.21, "r²SCAN+rVV10": 1.33, "rev-vdW-DF2": 1.29, "r²SCAN+rVV10 in the large cell": 1.32}, "on the two limits": "They are lower bounds, since a guest's own compounds with the host's elements may form first, which can raise them by several eV.", "Hf-rich, with Te from solid Te (P3_121)": {"HSE06": -1.45, "r²SCAN+rVV10": -1.27, "rev-vdW-DF2": -1.07}, "S-rich, with Te from solid Te (P3_121)": {"HSE06": 1.21, "r²SCAN+rVV10": 1.33, "rev-vdW-DF2": 1.29}}, "charge_with_the_Fermi_level_at_mid_gap": {"HSE06": "0", "screened hybrid": "0", "r²SCAN+rVV10": "0", "rev-vdW-DF2": "0"}, "charges_stable_within_the_gap": {"HSE06": [2, 0], "screened hybrid": [2, 1, 0]}, "charge_transition_levels": [{"transition": "(+2/+1)", "from_the_vacuum_eV": {"HSE06": -6.86, "screened hybrid": -7.0, "r²SCAN+rVV10": -7.08, "rev-vdW-DF2": -7.06, "r²SCAN+rVV10 with spin–orbit coupling": -7.14, "r²SCAN+rVV10 in the large cell": -7.09}, "above_the_valence_band_eV": {"HSE06": 0.19, "screened hybrid": 0.49, "r²SCAN+rVV10": -0.37, "rev-vdW-DF2": -0.54, "r²SCAN+rVV10 with spin–orbit coupling": -0.49, "r²SCAN+rVV10 in the large cell": -0.38}, "below_the_conduction_band_eV": {"HSE06": 1.99, "screened hybrid": 2.56, "r²SCAN+rVV10": 2.0, "rev-vdW-DF2": 1.76, "r²SCAN+rVV10 with spin–orbit coupling": 2.06, "r²SCAN+rVV10 in the large cell": 2.01}, "notes_on_the_results": {"caution": ["In HSE06 the charge +1 is never the lowest (negative U)."]}}, {"transition": "(+1/0)", "caution": "Some of these results are doubtful; see the notes after them.", "from_the_vacuum_eV": {"HSE06": -6.89, "screened hybrid": -6.92, "r²SCAN+rVV10": -6.74, "rev-vdW-DF2": -6.59, "r²SCAN+rVV10 with spin–orbit coupling": -6.68, "r²SCAN+rVV10 in the large cell": -6.79}, "above_the_valence_band_eV": {"HSE06": 0.16, "screened hybrid": 0.57, "r²SCAN+rVV10": -0.04, "rev-vdW-DF2": -0.08, "r²SCAN+rVV10 with spin–orbit coupling": -0.04, "r²SCAN+rVV10 in the large cell": -0.08}, "below_the_conduction_band_eV": {"HSE06": 2.02, "screened hybrid": 2.48, "r²SCAN+rVV10": 1.66, "rev-vdW-DF2": 1.3, "r²SCAN+rVV10 with spin–orbit coupling": 1.6, "r²SCAN+rVV10 in the large cell": 1.7}, "notes_on_the_results": {"caution": ["The defect overlaps its images, so this value depends on the cell's size. In r²SCAN+rVV10 it moves by -0.19 eV from Γ to the zone's boundary. In HSE06 the charge +1 is never the lowest (negative U)."]}}, {"transition": "(+2/0)", "from_the_vacuum_eV": {"HSE06": -6.88, "screened hybrid": -6.96, "r²SCAN+rVV10": -6.91, "rev-vdW-DF2": -6.83, "r²SCAN+rVV10 with spin–orbit coupling": -6.91, "r²SCAN+rVV10 in the large cell": -6.94}, "above_the_valence_band_eV": {"HSE06": 0.18, "screened hybrid": 0.53, "r²SCAN+rVV10": -0.2, "rev-vdW-DF2": -0.31, "r²SCAN+rVV10 with spin–orbit coupling": -0.27, "r²SCAN+rVV10 in the large cell": -0.23}, "below_the_conduction_band_eV": {"HSE06": 2.0, "screened hybrid": 2.52, "r²SCAN+rVV10": 1.83, "rev-vdW-DF2": 1.53, "r²SCAN+rVV10 with spin–orbit coupling": 1.83, "r²SCAN+rVV10 in the large cell": 1.86}}], "agreement_of_the_methods": "HSE06, r²SCAN+rVV10 and rev-vdW-DF2 agree on the sign of the formation energy from the elements, and span 0.12 eV, or 9% of the largest. HSE06, screened hybrid, r²SCAN+rVV10 and rev-vdW-DF2 agree on its charge at mid-gap. From the vacuum, the 4 functionals' (+2/+1) levels span 0.22 eV, or 10% of HSE06's gap. From the vacuum, the 4 functionals' (+1/0) levels span 0.33 eV, or 15% of HSE06's gap. From the vacuum, the 4 functionals' (+2/0) levels span 0.13 eV, or 6% of HSE06's gap.", "states": [{"charge": 2, "method": "HSE06", "net_spin_μB": 0, "structure": "One Te lies 0.65 Å outwards and 0.58 Å sideways from a site of S, with 1 S at 2.46 Å and 3 Hf at 2.98, 3.05 and 3.62 Å. Of the host's atoms, these have drawn apart: Hf–S from 2.55 to 3.49 Å. The sheet bends by 0.2 Å across the cell.", "Bader_charges_e": ["Te -0.12"], "one_electron_levels_in_the_gap_eV": {"HSE06": ["0.00: filled, 71% on S, 19% on Te, 9% on Hf"], "r²SCAN+rVV10 with spin–orbit coupling": ["1.50 (×2): empty"]}, "charge_correction_eV": 1.93, "nearest_atoms": ["Te 0.00 0.00 1.93", "S 2.42 0.02 1.51", "Hf -0.56 -2.13 -0.18", "Hf 1.30 1.29 -0.42", "Hf -2.55 1.31 -0.28", "S 1.24 -3.16 1.32", "S -4.07 0.18 1.36", "S -2.33 -0.90 -1.46", "S -2.32 3.25 1.28", "S 1.27 3.29 1.17", "S -2.34 -3.02 1.36", "S 1.23 -0.97 -1.57", "S -0.62 2.25 -1.63"], "next_states_found": [{"higher_by_eV": {"HSE06": 0.39}, "net_spin_μB": 2, "structure": "One Te lies 0.59 Å outwards from a site of S, with 3 Hf at 3.17 Å. The sheet bends by 0.3 Å across the cell."}]}, {"charge": 1, "method": "HSE06", "net_spin_μB": 1, "structure": "One Te lies 0.55 Å outwards and 0.05 Å sideways from a site of S, with 3 Hf at 2.95, 3.05 and 3.07 Å.", "largest_moments_μB": ["Te 0.51", "S 0.07", "S 0.07"], "Bader_charges_e": ["Te -0.54"], "one_electron_levels_in_the_gap_eV": {"HSE06": ["0.08: up, filled, 78% on S, 15% on Te, 8% on Hf", "0.13: down, filled, 70% on S, 21% on Te, 9% on Hf", "0.79: down, empty, 44% on Te, 40% on S, 16% on Hf"], "r²SCAN+rVV10 with spin–orbit coupling": ["0.03: filled", "0.26: empty"]}, "charge_correction_eV": 0.49, "nearest_atoms": ["Te 0.00 0.00 1.91", "Hf -0.02 -2.16 -0.10", "Hf 1.89 1.17 -0.17", "Hf -1.92 1.17 -0.18", "S -3.57 0.06 1.39", "S 3.54 0.06 1.39", "S 1.77 -1.00 -1.46", "S -1.81 -1.00 -1.46", "S -0.01 2.15 -1.51", "S -1.82 3.20 1.35", "S 1.80 3.21 1.35", "S 1.81 -3.13 1.38", "S -1.84 -3.14 1.38"]}, {"charge": 0, "method": "HSE06", "net_spin_μB": 0, "structure": "One Te lies 0.53 Å outwards from a site of S, with 3 Hf at 2.90 Å.", "Bader_charges_e": ["Te -0.89"], "one_electron_levels_in_the_gap_eV": {"HSE06": ["0.13 (×2): filled, 74% on S, 17% on Te, 9% on Hf"], "r²SCAN+rVV10 with spin–orbit coupling": ["0.13 (×2): filled"]}, "nearest_atoms": ["Te 0.00 0.00 2.05", "Hf 0.00 -2.15 0.12", "Hf -1.87 1.08 0.12", "Hf 1.86 1.08 0.11", "S -1.79 -1.03 -1.29", "S 0.00 2.06 -1.29", "S 1.79 -1.03 -1.29", "S 1.85 3.21 1.51", "S 3.71 -0.01 1.51", "S -1.86 -3.21 1.51", "S -1.85 3.22 1.51", "S 1.86 -3.21 1.51", "S -3.71 -0.01 1.51"]}], "run_times": ["r²SCAN+rVV10 single point in our DFT code (36 atoms): 14 s on 4 vCPUs (AMD EPYC).", "r²SCAN+rVV10 rough relaxations of the search, up to eight in turn, in our DFT code, 16 runs (36 atoms): 23 to 741 s each on 4 vCPUs (AMD EPYC, Intel Xeon).", "relaxations with a learned potential, and not DFT (36 atoms): 8 s on one shared H100.", "relaxations with the learned potential PET-MAD, and not DFT (36 atoms): 60 s on 16 vCPUs (AMD EPYC).", "r²SCAN+rVV10 single point in our DFT code, 5 runs (108 atoms): 43 to 241 s each on 16 vCPUs (AMD EPYC).", "r²SCAN+rVV10 relaxation in our DFT code, 7 runs (108 atoms): 62 to 323 s each on 16 vCPUs (AMD EPYC).", "HSE06 single point in our DFT code (108 atoms): 17 s on one H200.", "HSE06 relaxation in our DFT code, 8 runs (108 atoms): 15 to 25 s each on one H200.", "HSE06 relaxation in our DFT code, 2 runs (108 atoms): 24 to 36 s each on one H100.", "HSE06 search for a lower electronic state in our DFT code, 3 runs (108 atoms): 41 to 51 s each on one H200.", "r²SCAN+rVV10 search for a lower electronic state in our DFT code, 4 runs (108 atoms): 252 to 518 s each on 16 vCPUs (AMD EPYC, Intel Xeon).", "screened hybrid single point in our DFT code (108 atoms): 38 s on one H200.", "screened hybrid single point with a search for a lower electronic state in our DFT code, 3 runs (108 atoms): 40 to 105 s each on one H200.", "rev-vdW-DF2 single point in our DFT code (108 atoms): 30 s on 16 vCPUs (AMD EPYC).", "rev-vdW-DF2 relaxation with a search for a lower electronic state in our DFT code, 3 runs (108 atoms): 99 to 223 s each on 16 vCPUs (AMD EPYC).", "r²SCAN+rVV10 spin–orbit single point in our DFT code (108 atoms): 22 s on one H100.", "r²SCAN+rVV10 spin–orbit single point with a search for a lower electronic state in our DFT code, 3 runs (108 atoms): 19 to 28 s each on one H200.", "r²SCAN+rVV10 single point in our DFT code (192 atoms): 13 s on one H200.", "r²SCAN+rVV10 relaxation in our DFT code, 3 runs (192 atoms): 16 to 25 s each on one H200."]}